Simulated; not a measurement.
{"step": "CH3C(O)2CHC(C)O* → CH3C(O)O* + CHC(C)O*", "face": "Ir(100)", "about": "Part of a network of reactions for the thermal atomic layer deposition of Ir on itself. The slab was cut from the crystal at rev-vdW-DF2's lattice (a = 3.859 Å), and is 7.7 Å thick, with its lowest 60% of atoms held. In rev-vdW-DF2 its surface energy is 22% above that of the lowest face that was tried, (111). In rev-vdW-DF2's tests of this slab with Cl, CO and an adatom, a finer k-mesh than the energies' moved an energy of adsorption by up to 0.009 eV (0.5%), a wider cell (where the site was the same) by 0.02 eV (0.9%), and more held layers by 0.06 eV (3.3%), where the percentages are of those energies' mean size. This face is as it was cut. A real clean Ir(100) takes on a denser, nearly hexagonal top layer, which many adsorbates undo, and which wasn't calculated.", "method": "Plane-wave PAW DFT in our DFT code. rev-vdW-DF2 made the structures and vibrations, from starts that learned potentials proposed, and r²SCAN+rVV10, optB88-vdW and RPBE are single points on those structures. optB88-vdW is close kin to rev-vdW-DF2, so their agreement shows little, and RPBE has no dispersion, so it binds large fragments too weakly. A star marks what is adsorbed. Each fragment is alone in its cell on a clean face, where a film that grows is crowded and rough. Energies are electronic, with no zero-point energy unless they say so. The slab is Ir80, with its lowest 48 atoms held, in a cell of 1.19 nm² by 25 Å, with a dipole correction. Its k-mesh is 2×2 shifted for structures and 3×3 shifted for energies, which are extrapolated from a Gaussian smearing of 0.2 eV. Each energy had a search for lower electronic states. rev-vdW-DF2's also tested for a magnet, and the other methods have spin only where it found one. Wavenumbers are with the slab held still, so by the reduced mass the stretch of a bond to one of its atoms is too low, by up to about half where that atom is much the lighter. Reactants and products are each at their lowest found, and apart, from runs that aren't among those timed here. Atoms count as bonded within 1.22 times the sum of their covalent radii plus 0.1 Å, and hollows of different stacking aren't told apart.", "search": "The learned potential PET-MAD began 18 scans and 40 guesses with the bonds half made, and refined the lowest, which it also tried at 24 other places. Another learned potential climbed from 32 copies of the lowest tops. DFT tried 2 of the lowest paths, and a lower one may exist. Moves between sites and conformers are taken to be faster than the step. One calculator jumped between all these structures, which is the likely cause of any warning on its trajectory's energy.", "known_errors": ["Against 15 barriers of small molecules on Ru, Rh, Ir and NiAl, derived from measurements (three are those of functionals that match molecular beams, one of them RPBE), the mean absolute error was 0.41 eV (46% of the mean size) in rev-vdW-DF2, 0.50 (55%) in r²SCAN+rVV10, 0.35 (39%) in optB88-vdW and 0.16 (18%) in RPBE. On average rev-vdW-DF2 put the 7 from the gas 0.56 eV (77%) too low, the 5 splittings on the surface 0.29 eV (31%) too low and the 3 recombinations 0.28 eV (22%) too high. In rev-vdW-DF2, 29 differences between them of over 0.2 eV (0.87 on average) were 58% off, and 86% had the right sign. So rev-vdW-DF2 missed our pass mark (0.2 eV and 25%, with differences under 50% off and 85% right in sign). RPBE met it. Trends between faces are barely tested. No measured case had a halogen, a precursor or a large ligand, or was on Mo or a silicide.", "A random 162 steps were searched again on PET-MAD alone, about three times as hard and from another seed. In rev-vdW-DF2 its top was over 0.1 eV lower (about 14% of a typical barrier) in 24, and that much higher in 11. Only 10 of the lower ones were converged saddles that lead to the products, and those were at most 0.5 eV lower.", "As a test of the program alone, VASP made r²SCAN+rVV10 single points on the same structures for 1099 steps of smaller fragments without spin. Its barriers differed from our DFT code's by a mean 0.004 eV (0.6% of their mean size), and by at most 0.03."], "outcome": "The top is a saddle that was converged on DFT's forces, with a negative curvature along its mode. DFT relaxations from its two sides gave the structures before and after it. Those could stop at 0.05 eV/Å, so either may be a shelf and no true minimum.", "top_above_the_reactants_eV": {"rev-vdW-DF2": 0.84, "r²SCAN+rVV10": 0.91, "optB88-vdW": 0.81, "RPBE": 0.7, "range": "0.21 eV, 26% of their mean size (0.10 eV without RPBE)"}, "reaction_energy_eV": {"rev-vdW-DF2": -0.7, "r²SCAN+rVV10": -0.75, "optB88-vdW": -0.78, "RPBE": -1.12, "range": "0.42 eV, 50% of their mean size (0.08 eV without RPBE)", "signs": "agree"}, "rates": {"about": "By transition-state theory, at kT/h over the highest in free energy of the top and the two sides, with no tunnelling, diffusion or count of equivalent paths. Where two fragments meet, a constant is per site, and is to be multiplied by both coverages. The adsorbate's atoms vibrate harmonically on a rigid slab, with imaginary modes and those under 50 cm⁻¹ raised to that, which understates the entropy of what is loosely bound.", "°C": [200, 300, 400], "forward": {"rev-vdW-DF2_zero_point_change_to_the_top_eV": -0.07, "rev-vdW-DF2_prefactor_over_the_top_at_300_°C_per_s": "3.3e+13", "log10_rate_constant_per_s": {"rev-vdW-DF2": [5.2, 6.8, 7.8], "r²SCAN+rVV10": [4.5, 6.1, 7.3], "optB88-vdW": [5.5, 7.0, 8.0], "RPBE": [6.7, 7.9, 8.8], "range": [2.2, 1.8, 1.5], "range_without_RPBE": [1.0, 0.9, 0.7]}}, "backward": {"rev-vdW-DF2_zero_point_change_to_the_top_eV": -0.05, "rev-vdW-DF2_prefactor_over_the_top_at_300_°C_per_s": "6.5e+11", "log10_rate_constant_per_s": {"rev-vdW-DF2": [-4.0, -1.2, 0.7], "r²SCAN+rVV10": [-5.3, -2.3, -0.2], "optB88-vdW": [-4.7, -1.8, 0.3], "RPBE": [-7.1, -3.8, -1.4], "range": [3.1, 2.6, 2.1], "range_without_RPBE": [1.3, 1.1, 0.9]}}}, "in_rev-vdW-DF2": {"apart": {"CH3C(O)2CHC(C)O*": "C to 4 Ir; C to 1 Ir; O to 2 Ir; O to 1 Ir", "CH3C(O)O*": "O to 1 Ir (×2)", "CHC(C)O*": "C to 2 Ir (×2)"}, "along_the_path": {"before": {"eV_against_the_top_on_the_structures_mesh": -0.79, "parting_C4–C6_Å": 1.54, "bonded": "C to 4 Ir; C to 1 Ir; O to 2 Ir; O to 1 Ir"}, "top": {"eV_against_the_top_on_the_structures_mesh": 0.0, "parting_C4–C6_Å": 2.04, "bonded": "C to 4 Ir; C to 1 Ir; O to 1 Ir (×2)"}, "after": {"eV_against_the_top_on_the_structures_mesh": -0.84, "parting_C4–C6_Å": 3.33, "bonded": "C to 4 Ir; C to 1 Ir; O to 1 Ir (×2)"}}, "at_the_top": {"bonds_to_the_slab_Å": {"C1–Ir(s)": [2.06, 2.14, 2.16, 2.3], "C4–Ir(s)": [2.0], "O11–Ir(s)": [2.05], "O12–Ir(s)": [2.0]}, "own_bonds_Å": {"C1–C2": 1.52, "C2–O3": 1.21, "C2–C4": 1.49, "C6–C7": 1.51, "C6–O11": 1.34, "C6–O12": 1.33}, "bader_charge_e": -1.23, "bader_charges_e": {"C1": -0.47, "C2": 1.02, "O3": -1.06, "C4": -0.2, "C6": 1.25, "C7": 0.04, "O11": -1.01, "O12": -1.0}, "work_function_eV": {"clean": 5.81, "with_it": 5.68}, "d_band_centre_of_the_bonded_atoms_when_clean_eV": -2.02, "largest_move_of_a_slab_atom_Å": 0.14, "wavenumbers_cm-1": "526i 61 99 137 169 188 203 237 254 304 339 350 385 465 554 561 614 659 674 807 870 890 968 987 1005 1046 1164 1207 1349 1420 1423 1660 2957 3024 3036 3067", "structure_Å": "C1 0.00 0.00 1.05; C2 -0.50 0.36 2.44; O3 -0.07 0.02 3.51; C4 -1.65 1.26 2.11; H5 -1.87 2.11 2.78; C6 -3.39 0.28 2.51; C7 -3.34 0.17 4.02; H8 -4.25 -0.36 4.35; H9 -3.31 1.16 4.48; H10 -2.46 -0.41 4.33; O11 -3.34 -0.91 1.89; O12 -4.19 1.22 2.04; Ir(s) -1.39 -1.27 0.04; Ir(s) -1.48 1.50 0.13; Ir(s) 1.29 -1.26 0.05; Ir(s) 1.24 1.45 0.05; Ir(s) -4.19 -1.28 0.07; Ir(s) -4.25 1.52 0.07"}}, "run_times": ["a search for a fragment's poses with the learned potential PET-MAD (92 atoms): 1,089 s on 16 vCPUs (Intel Xeon).", "a search for a step's saddles with the learned potential PET-MAD (92 atoms): 746 s on 16 vCPUs (Intel Xeon).", "rev-vdW-DF2 search for a saddle and its ends in our DFT code, with the learned potential PET-MAD choosing the steps (92 atoms): 911 s on 16 vCPUs (Intel Xeon).", "rev-vdW-DF2 relaxation of a slab in our DFT code (80 atoms): 58 s on 16 vCPUs (Intel Xeon).", "rev-vdW-DF2 single point on a slab in our DFT code, with a search for lower electronic states, 3 runs (80 to 92 atoms): 29 to 641 s each on 16 vCPUs (AMD EPYC, Intel Xeon).", "r²SCAN+rVV10 single point on a slab in our DFT code, with a search for lower electronic states, 2 runs (80 to 92 atoms): 193 to 1,231 s each on 16 vCPUs (AMD EPYC, Intel Xeon).", "optB88-vdW single point on a slab in our DFT code, with a search for lower electronic states, 2 runs (80 to 92 atoms): 49 to 169 s each on 16 vCPUs (AMD EPYC, Intel Xeon).", "RPBE single point on a slab in our DFT code, with a search for lower electronic states, 2 runs (80 to 92 atoms): 56 to 113 s each on 16 vCPUs (AMD EPYC, Intel Xeon).", "searches for saddles and their ends with a learned potential, and not DFT (92 atoms): 5 s on one shared H100.", "rev-vdW-DF2 force constants of an adsorbate by finite differences in our DFT code, 2 runs (92 atoms): 885 to 1,121 s each on 16 vCPUs (AMD EPYC)."]}